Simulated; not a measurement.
{"material": "amorphous Hf₅₃Ta₃₁Si₁₆ oxide", "family": "amorphous high-κ oxides", "design": {"base": "Hf", "second": "Ta", "second_percent": 31, "third": "Si", "third_percent": 16, "fourth": null, "fourth_percent": 0, "nitrogen": 0}, "nominal_atomic_percent": {"Hf": 16.8, "O": 68.3, "Si": 5.07, "Ta": 9.83}, "method": "One cell of this glass, which learned potentials quenched from the melt and DFT then relaxed. One cell's values scatter about the glass's. Springs kept the hot anions from pairing. So fast a quench leaves more disorder than a real glass has, and the composition may really crystallise or unmix. VASP then calculated the cells in r²SCAN+rVV10 at one k-point, without spin. A cell counts as relaxed if no force is over 0.15 eV/Å. A learned potential proposes how the ions follow a strain or a field, and directions in which it slides are pinned. That can leave one cell's modulus a fifth too high. The moduli are Voigt's averages, an upper bound. Neighbours are counted within 1.32 times the cation's usual distance to its three nearest anions, and their means are over the cations. The mean bond length averages each kind of bond's median. The formation energy is from the elements' crystals and molecules, whose runs had their own cutoff and k-meshes, with no correction. The electrons' responses are plain r²SCAN's. The spectrum is of independent electrons on a finer mesh, with the empty bands raised by HSE06's shift. Tauc's line is fitted where α is 30,000 to 200,000 per cm, and no gap is given where it ends well below the cells' lowest transitions. The index is at 633 nm, from ε∞ in a finite field, with that spectrum's dispersion.", "check_against_measurements": {"summary": "Against measurements on dense films and bulk glasses of oxides and oxynitrides, this method's mean error, and its root-mean-square error in a change, were: density 1% low and 5% (45 cases); Young's modulus 18% low and 21% (29 cases); index 1% high and 3% (34 cases); dielectric constant κ 3% low and 37% (76 cases); Tauc gap 13% low and 23% (31 cases, and 1 with no value). Over amorphous materials of all sorts, they were 1% high and 2% for 50 bond lengths, and 1% high and 13% for 53 coordination numbers. No formation energy or thermal conductivity was compared.", "properties": {"density": {"bar": "met", "least_change_taken_as_resolved": "12%"}, "Young's modulus": {"bar": "missed, with an error in a change of 21% (23% among films), against a bar of 11% and 64% for predicting no change", "least_change_taken_as_resolved": "26%"}, "refractive index": {"bar": "missed, with an error in a change of 4.1% among films, against a bar of 3.5% and 19% for predicting no change", "least_change_taken_as_resolved": "7%"}, "dielectric constant κ": {"bar": "missed, with an error in a change of 37% (45% among films), against a bar of 15% and 90% for predicting no change", "least_change_taken_as_resolved": "57%"}, "Tauc gap": {"bar": "missed, with an error in a change of 23%, against a bar of 9% and 39% for predicting no change", "least_change_taken_as_resolved": "26%"}, "mean bond length": {"bar": "missed, with an error in a change of 2.7% among films, against a bar of 2% and 22% for predicting no change", "least_change_taken_as_resolved": "4%"}, "mean coordination number": {"bar": "missed, with an error in a change of 13% (15% among films), against a bar of 10% and 69% for predicting no change", "least_change_taken_as_resolved": "17%"}}}, "atoms_in_the_cell": {"Hf": 17, "O": 69, "Si": 5, "Ta": 10}, "density_g_per_cm3": 8.19, "youngs_modulus_gpa": 133.733, "mean_coordination": 6.031, "mean_bond_length_angstrom": 2.028, "formation_energy_ev_per_atom": -3.373, "static_dielectric_constant": 20.186, "refractive_index": 2.061, "tauc_gap_ev": 4.897, "bulk_modulus_gpa": 115.045, "shear_modulus_gpa": 51.189, "electronic_dielectric_constant": 4.112, "hse06_gap_between_levels_at_gamma_ev": 4.646, "failures": [], "structure_from_the_learned_potential": {"cubic_cell_side_angstrom": 10.795, "positions_angstrom": {"Hf": [[2.942, 8.459, 3.357], [4.858, 6.513, 0.376], [0.147, 2.153, 8.373], [0.475, 10.555, 2.285], [8.777, 9.738, 4.401], [7.411, 1.228, 2.616], [0.749, 3.696, 5.411], [2.505, 2.185, 0.649], [8.625, 9.5, 0.268], [8.741, 7.824, 7.242], [10.36, 3.351, 1.804], [6.223, 5.219, 7.926], [8.051, 2.687, 10.2], [0.359, 9.85, 6.306], [5.672, 7.857, 5.409], [8.987, 5.743, 10.533], [8.781, 1.712, 6.168]], "O": [[9.9, 8.236, 5.534], [7.122, 6.115, 0.817], [3.003, 3.587, 9.815], [10.465, 10.327, 0.12], [1.325, 3.666, 7.727], [9.775, 3.763, 10.442], [6.828, 3.946, 6.216], [2.231, 10.77, 6.087], [9.288, 7.677, 3.256], [0.431, 6.022, 10.736], [9.21, 10.504, 6.38], [1.46, 8.472, 10.069], [3.709, 2.563, 2.231], [9.67, 6.4, 8.637], [0.811, 1.719, 1.845], [4.26, 0.959, 5.306], [4.228, 1.285, 10.598], [4.702, 9.193, 4.101], [4.314, 8.774, 6.591], [6.453, 7.336, 3.567], [2.197, 10.778, 0.75], [1.582, 8.231, 4.984], [4.611, 1.378, 7.72], [8.641, 1.226, 4.266], [7.596, 4.779, 9.354], [5.625, 10.028, 8.436], [6.502, 7.363, 7.881], [7.811, 5.132, 3.969], [4.619, 3.813, 7.319], [4.602, 4.081, 4.56], [2.117, 2.333, 4.736], [0.048, 1.888, 6.354], [8.818, 2.098, 1.35], [0.011, 8.403, 7.782], [4.721, 5.602, 9.241], [9.361, 7.741, 0.105], [7.434, 8.673, 5.834], [9.295, 5.281, 1.791], [7.365, 0.629, 10.261], [1.158, 6.177, 2.629], [3.693, 6.698, 4.21], [1.264, 1.644, 9.914], [0.422, 0.113, 8.192], [9.311, 3.748, 5.865], [5.66, 8.164, 10.257], [2.912, 6.253, 0.546], [2.888, 10.161, 8.661], [5.064, 6.06, 6.191], [6.949, 10.234, 3.76], [2.098, 6.21, 8.378], [6.793, 1.395, 6.479], [8.952, 2.131, 8.411], [7.391, 8.479, 1.609], [1.468, 4.044, 1.175], [6.235, 2.743, 9.223], [6.178, 2.315, 4.0], [6.484, 2.82, 1.471], [9.117, 10.338, 2.247], [1.149, 8.661, 2.431], [2.5, 10.656, 3.469], [5.951, 0.061, 1.605], [0.14, 5.745, 5.143], [4.33, 8.174, 1.772], [10.682, 3.543, 3.677], [7.983, 8.987, 8.991], [2.587, 4.892, 5.983], [5.006, 5.189, 1.921], [8.057, 6.037, 6.506], [10.774, 10.359, 4.292]], "Si": [[8.101, 4.759, 5.517], [3.886, 5.432, 5.197], [1.548, 5.673, 1.123], [2.706, 0.869, 4.709], [6.369, 8.626, 8.916]], "Ta": [[5.856, 9.225, 2.454], [5.192, 3.508, 2.663], [0.254, 7.192, 4.071], [0.653, 7.109, 9.101], [3.021, 4.492, 8.263], [7.898, 6.509, 2.538], [1.34, 10.376, 9.931], [3.885, 10.452, 7.172], [5.42, 2.466, 5.952], [5.604, 1.036, 9.477]]}}, "structure_relaxed_by_dft": {"cubic_cell_side_angstrom": 10.727, "positions_angstrom": {"Hf": [[2.899, 8.37, 3.291], [4.87, 6.483, 0.347], [0.073, 2.253, 8.444], [0.451, 10.506, 2.291], [8.694, 9.703, 4.407], [7.398, 1.195, 2.594], [0.735, 3.667, 5.423], [2.518, 2.178, 0.671], [8.565, 9.462, 0.245], [8.692, 7.783, 7.199], [10.325, 3.336, 1.81], [6.212, 5.144, 7.854], [7.963, 2.673, 10.167], [0.288, 9.928, 6.354], [5.611, 7.777, 5.351], [8.98, 5.695, 10.417], [8.668, 1.742, 6.204]], "O": [[9.864, 8.231, 5.526], [7.112, 6.089, 0.722], [3.002, 3.579, 9.775], [10.393, 10.284, 0.171], [1.288, 3.696, 7.716], [9.792, 3.652, 10.266], [6.838, 3.834, 6.171], [2.182, 10.714, 6.034], [9.192, 7.625, 3.25], [0.449, 5.956, 10.662], [9.071, 10.454, 6.396], [1.448, 8.423, 10.104], [3.733, 2.565, 2.235], [9.639, 6.343, 8.531], [0.832, 1.717, 1.867], [4.231, 0.901, 5.231], [4.184, 1.248, 10.512], [4.64, 9.119, 4.052], [4.251, 8.65, 6.542], [6.403, 7.285, 3.512], [2.207, 10.716, 0.777], [1.628, 8.129, 4.932], [4.5, 1.375, 7.658], [8.554, 1.21, 4.288], [7.594, 4.713, 9.279], [5.587, 9.968, 8.311], [6.491, 7.294, 7.841], [7.736, 5.051, 3.9], [4.593, 3.766, 7.254], [4.582, 4.021, 4.541], [2.098, 2.324, 4.71], [0.022, 1.86, 6.4], [8.795, 2.092, 1.34], [0.013, 8.413, 7.774], [4.721, 5.566, 9.163], [9.336, 7.703, 0.025], [7.379, 8.595, 5.776], [9.261, 5.237, 1.739], [7.317, 0.616, 10.185], [1.229, 6.162, 2.637], [3.737, 6.642, 4.178], [1.274, 1.658, 9.883], [0.335, 0.181, 8.234], [9.286, 3.743, 5.861], [5.619, 8.168, 10.188], [2.938, 6.187, 0.528], [2.816, 10.06, 8.567], [5.067, 5.98, 6.158], [6.869, 10.16, 3.738], [2.146, 6.239, 8.34], [6.691, 1.296, 6.471], [8.796, 2.099, 8.35], [7.36, 8.412, 1.572], [1.488, 4.017, 1.191], [6.151, 2.762, 9.157], [6.157, 2.281, 3.965], [6.483, 2.809, 1.404], [9.013, 10.305, 2.246], [1.071, 8.602, 2.419], [2.465, 10.567, 3.418], [5.923, 0.069, 1.563], [0.122, 5.7, 5.118], [4.299, 8.106, 1.725], [10.592, 3.5, 3.684], [7.941, 8.96, 8.911], [2.566, 4.865, 5.955], [5.065, 5.211, 1.939], [7.974, 5.997, 6.43], [10.689, 10.326, 4.299]], "Si": [[8.062, 4.718, 5.452], [3.874, 5.375, 5.166], [1.57, 5.642, 1.123], [2.669, 0.851, 4.654], [6.33, 8.583, 8.831]], "Ta": [[5.809, 9.167, 2.419], [5.227, 3.504, 2.646], [0.246, 7.17, 4.065], [0.67, 7.105, 9.057], [3.016, 4.494, 8.22], [7.836, 6.473, 2.48], [1.336, 10.328, 9.889], [3.841, 10.347, 7.092], [5.356, 2.407, 5.908], [5.553, 1.036, 9.377]]}}, "run_times": ["melt and quench on the learned potential PET-MAD-S 1.6 (with VASP's single points, to correct its pressure), 6 runs (101 atoms): 4,132 to 9,710 s each on 4 vCPUs (AMD EPYC, Intel Xeon).", "r²SCAN+rVV10 relaxation in VASP, 6 runs (101 atoms): 442 to 1,073 s each on 16 vCPUs (AMD EPYC).", "r²SCAN response to a field in VASP, 4 runs (101 atoms): 1,699 to 2,437 s each on 16 vCPUs (AMD EPYC).", "r²SCAN+rVV10 force constants in VASP, 4 runs (101 atoms): 706 to 883 s each on 16 vCPUs (AMD EPYC).", "r²SCAN+rVV10 elastic constants in VASP, 6 runs (101 atoms): 1,020 to 2,670 s each on 16 vCPUs (AMD EPYC, Intel Xeon).", "HSE06 levels in VASP, 4 runs (101 atoms): 205 to 265 s each on 16 vCPUs (AMD EPYC).", "r²SCAN optical spectrum in VASP, 4 runs (101 atoms): 554 to 1,136 s each on 16 vCPUs (AMD EPYC, Intel Xeon)."]}